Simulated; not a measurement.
{"material": "amorphous B₂Hf₂O₇ on GaP", "family": "amorphous insulators on silicon, germanium and other cubic channels", "design": {"channel": "GaP", "host": "Hf", "guest": "B", "share": 0.5, "nitrogen": 0}, "what": "one periodic stack of amorphous B₂Hf₂O₇ and GaP(001), with two interfaces", "formula": "Ga48Hf24B24O96P40", "method": "A stack is periodic, with two abrupt interfaces on GaP(001), and has no native oxide, interlayer, hydrogen or fixed charge. Both of the channel's faces end in Ga. The insulator has just enough extra anions to take the electrons of the faces' cut bonds. The insulator was melted and quenched between the faces by the learned potential PET-MAD, with every mass set to 25 u, under restraints that keep the channel whole, its back bonds free of anions, the anions apart and the film unpolarised. Then r²SCAN relaxed it for up to about eight steps at one k-point, with the channel's inner planes held, and lined up the two sides by the potentials at their atoms. The insulator's edges are medians over 6 cells of the glass alone, which PET-MAD quenched and r²SCAN relaxed. They are from PBE0 with 1/ε∞ of exact exchange, in one snapshot of PET-MAD's zero-point and 300 K vibrations. The channel's edges are HSE06's at r²SCAN's lattice, with the valence edge raised as spin–orbit coupling raises r²SCAN's. The code is our DFT code, but for the channel's lattice and spin–orbit shift and the glass's ε∞, which are VASP's.", "check_against_measurements": {"summary": "This method failed its check, against internal photoemission from one group on 12 channels and photoemission from seven groups on silicon. Between channels, a change in the insulator's conduction edge over the channel's valence edge was 0.68 eV off (root mean square), where 0.5 was allowed and predicting no change gives 0.70. A change of insulator was 0.69 eV off for electrons, against 0.64, and 0.87 for holes, against 0.92. Without silica, both were about twice as far off as predicting no change. Against internal photoemission, the conduction edges of insulators other than silica lay 0.5 eV too low on silicon, on average, and 0.5 eV too high on germanium. Barriers for holes were 0.7 eV too high on average, and Al₂O₃'s and HfO₂'s on silicon 0.9 to 2.3 eV too high. Nine of the alloy channels weren't compared, SiGe among them. The channel's gap, which the barrier for electrons subtracts, is unchecked, as are the density, the permittivity and the bonds.", "properties": {}}, "caveats": ["The potential feels no long-range field, and it sets where the ions near the interface end up, and so the interface's dipole. Melting eight pairs again in r²SCAN moved their mean barriers by up to 0.7 eV, and the standard errors leave that out.", "A stack has a gap if r²SCAN gives it over 0.3 eV at its one k-point. The others are averaged in, and the mean is unsound if they are the majority.", "By our own rule, a cell is partly crystallised if its cations' strongest Bragg peak is over half a perfect crystal's. Glassy ones have 0.15 to 0.4 of it, and some lie between.", "The hybrid's gaps of these glasses can miss those of real films by about 2 eV either way. Silica's is 9.9 eV against a measured 8.9 (Afanas'ev and Stesmans, 2000)."], "this_stack": {"electron_barrier_ev": 2.095, "hole_barrier_ev": 2.989, "r2scan_gap_at_one_k_point_ev": 2.062}, "mean_of_all_stacks": {"electron_barrier_ev": 2.254, "hole_barrier_ev": 2.831, "percent_with_a_gap": 100.0}, "partly_crystallised": false, "strongest_bragg_peak_of_the_cations": 0.188, "mean_atom_of_the_channel_faces": {"bonds_to_insulator_anions": 2.062, "bonds_to_insulator_cations": 0.062, "bonds_along_the_face": 0.0, "share_with_under_four_bonds": 0.062}, "largest_force_left_ev_angstrom": 0.043, "quench_ps": 13.8, "structure_from_learned_potential": {"lattice_angstrom": [[10.9, 0.0, 0.0], [0.0, 10.9, 0.0], [0.0, 0.0, 33.13]], "sites_fractional": [["Ga", 0.0145, 0.0268, 0.4019], ["Ga", 0.2415, 0.2314, 0.4039], ["Ga", 0.9786, 0.4555, 0.3997], ["Ga", 0.254, 0.7974, 0.4203], ["Ga", 0.4869, 0.9855, 0.4099], ["Ga", 0.7764, 0.2582, 0.4127], ["Ga", 0.503, 0.5099, 0.414], ["Ga", 0.7323, 0.7228, 0.4122], ["P", 0.1357, 0.3741, 0.3645], ["P", 0.3763, 0.1155, 0.3665], ["P", 0.1256, 0.8768, 0.3695], ["P", 0.3633, 0.6319, 0.3765], ["P", 0.6236, 0.3708, 0.3755], ["P", 0.867, 0.1271, 0.3652], ["P", 0.6274, 0.8673, 0.3714], ["P", 0.8733, 0.6173, 0.3712], ["Ga", 0.999, 0.2492, 0.3265], ["Ga", 0.2495, 0.997, 0.327], ["Ga", 0.9991, 0.748, 0.3297], ["Ga", 0.2573, 0.5102, 0.3289], ["Ga", 0.5009, 0.2492, 0.3301], ["Ga", 0.7438, 0.9938, 0.3284], ["Ga", 0.4953, 0.7463, 0.3315], ["Ga", 0.7439, 0.4942, 0.3295], ["P", 0.125, 0.125, 0.2879], ["P", 0.375, 0.375, 0.2879], ["P", 0.125, 0.625, 0.2879], ["P", 0.375, 0.875, 0.2879], ["P", 0.625, 0.125, 0.2879], ["P", 0.875, 0.375, 0.2879], ["P", 0.625, 0.625, 0.2879], ["P", 0.875, 0.875, 0.2879], ["Ga", 0.0, 0.0, 0.2468], ["Ga", 0.25, 0.25, 0.2468], ["Ga", 0.0, 0.5, 0.2468], ["Ga", 0.25, 0.75, 0.2468], ["Ga", 0.5, 0.0, 0.2468], ["Ga", 0.75, 0.25, 0.2468], ["Ga", 0.5, 0.5, 0.2468], ["Ga", 0.75, 0.75, 0.2468], ["P", 0.125, 0.375, 0.2056], ["P", 0.375, 0.125, 0.2056], ["P", 0.125, 0.875, 0.2056], ["P", 0.375, 0.625, 0.2056], ["P", 0.625, 0.375, 0.2056], ["P", 0.875, 0.125, 0.2056], ["P", 0.625, 0.875, 0.2056], ["P", 0.875, 0.625, 0.2056], ["Ga", 0.0, 0.25, 0.1645], ["Ga", 0.25, 0.0, 0.1645], ["Ga", 0.0, 0.75, 0.1645], ["Ga", 0.25, 0.5, 0.1645], ["Ga", 0.5, 0.25, 0.1645], ["Ga", 0.75, 0.0, 0.1645], ["Ga", 0.5, 0.75, 0.1645], ["Ga", 0.75, 0.5, 0.1645], ["P", 0.125, 0.125, 0.1234], ["P", 0.375, 0.375, 0.1234], ["P", 0.125, 0.625, 0.1234], ["P", 0.375, 0.875, 0.1234], ["P", 0.625, 0.125, 0.1234], ["P", 0.875, 0.375, 0.1234], ["P", 0.625, 0.625, 0.1234], ["P", 0.875, 0.875, 0.1234], ["Ga", 0.0018, 0.9976, 0.0829], ["Ga", 0.2488, 0.2548, 0.0834], ["Ga", 0.003, 0.4989, 0.079], ["Ga", 0.2582, 0.7415, 0.0841], ["Ga", 0.5086, 0.9928, 0.0837], ["Ga", 0.7501, 0.2506, 0.0813], ["Ga", 0.5053, 0.4995, 0.079], ["Ga", 0.7535, 0.7468, 0.0805], ["P", 0.1401, 0.3775, 0.0376], ["P", 0.3843, 0.1277, 0.0485], ["P", 0.1325, 0.8647, 0.0465], ["P", 0.3813, 0.6344, 0.0371], ["P", 0.6293, 0.3725, 0.0367], ["P", 0.887, 0.1303, 0.0418], ["P", 0.6279, 0.8729, 0.0378], ["P", 0.8799, 0.6306, 0.0374], ["Ga", 0.0311, 0.2349, 0.9977], ["Ga", 0.2572, 0.0011, 0.0136], ["Ga", 0.0341, 0.7419, 0.9986], ["Ga", 0.2614, 0.5151, 0.9922], ["Ga", 0.5082, 0.2228, 0.0009], ["Ga", 0.7518, 0.0148, 0.0038], ["Ga", 0.4727, 0.7871, 0.9944], ["Ga", 0.7737, 0.4878, 0.9955], ["B", 0.9587, 0.0675, 0.8423], ["O", 0.7819, 0.2311, 0.5566], ["O", 0.336, 0.2949, 0.4421], ["O", 0.1327, 0.1341, 0.6832], ["O", 0.3035, 0.0823, 0.5476], ["O", 0.7451, 0.319, 0.8484], ["O", 0.1699, 0.2229, 0.7646], ["O", 0.3299, 0.1226, 0.6253], ["B", 0.6999, 0.6568, 0.7479], ["O", 0.3984, 0.1984, 0.9565], ["O", 0.2973, 0.355, 0.5596], ["Hf", 0.6932, 0.0106, 0.7908], ["O", 0.7869, 0.7614, 0.6487], ["B", 0.3297, 0.3314, 0.6779], ["O", 0.6001, 0.7216, 0.8795], ["O", 0.5081, 0.7296, 0.9419], ["O", 0.8006, 0.1272, 0.7653], ["B", 0.8403, 0.3196, 0.6593], ["B", 0.6209, 0.4459, 0.5601], ["B", 0.7298, 0.6713, 0.6706], ["Hf", 0.5879, 0.4289, 0.6576], ["O", 0.0059, 0.8523, 0.9585], ["O", 0.959, 0.0023, 0.4531], ["O", 0.6406, 0.0833, 0.5113], ["B", 0.5193, 0.7857, 0.9031], ["Hf", 0.2763, 0.9652, 0.5978], ["O", 0.7545, 0.8941, 0.8355], ["O", 0.22, 0.3874, 0.6853], ["O", 0.8358, 0.8891, 0.5129], ["O", 0.6704, 0.5292, 0.955], ["O", 0.5313, 0.4386, 0.7129], ["Hf", 0.0407, 0.1417, 0.6299], ["Hf", 0.7928, 0.0249, 0.5539], ["B", 0.2306, 0.0141, 0.5236], ["Hf", 0.0911, 0.2925, 0.7169], ["Hf", 0.0497, 0.0132, 0.9379], ["O", 0.955, 0.3596, 0.7494], ["O", 0.7326, 0.4321, 0.5381], ["O", 0.9566, 0.9602, 0.8207], ["Hf", 0.1067, 0.389, 0.5485], ["O", 0.1271, 0.6155, 0.9744], ["O", 0.6136, 0.6257, 0.4363], ["O", 0.368, 0.6276, 0.6436], ["B", 0.5548, 0.1523, 0.5349], ["Hf", 0.2166, 0.688, 0.5172], ["O", 0.7565, 0.6596, 0.7107], ["B", 0.3105, 0.6339, 0.6105], ["Hf", 0.5475, 0.5484, 0.915], ["B", 0.8222, 0.2332, 0.5962], ["O", 0.7296, 0.7388, 0.7776], ["O", 0.0189, 0.5416, 0.5638], ["O", 0.3856, 0.7198, 0.5027], ["O", 0.3765, 0.5895, 0.8771], ["B", 0.7699, 0.8068, 0.49], ["O", 0.5427, 0.7844, 0.7046], ["B", 0.2979, 0.1968, 0.8513], ["Hf", 0.343, 0.3607, 0.4956], ["O", 0.5866, 0.0855, 0.4404], ["B", 0.2626, 0.5976, 0.8827], ["O", 0.9548, 0.4116, 0.8877], ["O", 0.9683, 0.0594, 0.8836], ["O", 0.0821, 0.2695, 0.5921], ["O", 0.4434, 0.8745, 0.8915], ["O", 0.3737, 0.9233, 0.9777], ["O", 0.6653, 0.354, 0.7633], ["O", 0.787, 0.8891, 0.5915], ["B", 0.6863, 0.0963, 0.9402], ["Hf", 0.5886, 0.2083, 0.8749], ["O", 0.1353, 0.0907, 0.9877], ["O", 0.3685, 0.2352, 0.7004], ["O", 0.4253, 0.8541, 0.6014], ["O", 0.3791, 0.8913, 0.4363], ["O", 0.9063, 0.7516, 0.8463], ["Hf", 0.4255, 0.8079, 0.6575], ["O", 0.5543, 0.124, 0.5743], ["B", 0.6062, 0.4487, 0.7459], ["O", 0.3893, 0.4812, 0.9527], ["O", 0.9351, 0.1859, 0.8307], ["O", 0.1575, 0.0444, 0.4917], ["Hf", 0.5389, 0.6373, 0.4965], ["O", 0.8135, 0.5028, 0.8165], ["B", 0.9735, 0.6577, 0.5627], ["O", 0.5077, 0.3686, 0.8942], ["O", 0.7367, 0.3438, 0.6791], ["O", 0.9472, 0.27, 0.6724], ["Hf", 0.0109, 0.1852, 0.4801], ["Hf", 0.8994, 0.2449, 0.8921], ["B", 0.2443, 0.1314, 0.778], ["O", 0.6025, 0.1247, 0.8234], ["O", 0.9827, 0.198, 0.9447], ["O", 0.6493, 0.5952, 0.6504], ["O", 0.7337, 0.2049, 0.9158], ["O", 0.2832, 0.042, 0.7521], ["O", 0.4809, 0.9783, 0.6871], ["O", 0.5815, 0.951, 0.7505], ["Hf", 0.3374, 0.3286, 0.9191], ["Hf", 0.7403, 0.682, 0.8349], ["O", 0.4603, 0.483, 0.4684], ["Hf", 0.0426, 0.4905, 0.9327], ["O", 0.4837, 0.2473, 0.5211], ["O", 0.25, 0.6465, 0.5788], ["O", 0.283, 0.1285, 0.8177], ["O", 0.149, 0.5961, 0.8896], ["B", 0.8187, 0.7812, 0.6091], ["O", 0.5805, 0.0638, 0.9148], ["O", 0.6595, 0.7709, 0.503], ["O", 0.8309, 0.3382, 0.6167], ["O", 0.2713, 0.9007, 0.661], ["O", 0.2068, 0.8932, 0.5376], ["O", 0.2116, 0.0081, 0.9129], ["O", 0.1756, 0.3803, 0.9455], ["O", 0.4068, 0.3593, 0.6439], ["O", 0.9129, 0.3441, 0.4332], ["O", 0.1483, 0.7763, 0.4656], ["O", 0.9174, 0.4327, 0.9721], ["B", 0.8168, 0.3409, 0.5359], ["O", 0.6395, 0.1338, 0.9811], ["O", 0.766, 0.185, 0.4636], ["O", 0.3967, 0.1585, 0.8774], ["O", 0.6827, 0.5228, 0.8697], ["O", 0.5807, 0.376, 0.5926], ["O", 0.0997, 0.1622, 0.4237], ["O", 0.0261, 0.7369, 0.5344], ["O", 0.7789, 0.0072, 0.9488], ["B", 0.8795, 0.8684, 0.8357], ["O", 0.8835, 0.6913, 0.5891], ["Hf", 0.3885, 0.0171, 0.923], ["O", 0.5492, 0.538, 0.5465], ["O", 0.2188, 0.5104, 0.5057], ["B", 0.7498, 0.4461, 0.8461], ["B", 0.6629, 0.1162, 0.4697], ["Hf", 0.311, 0.0662, 0.694], ["O", 0.9554, 0.0702, 0.5287], ["Hf", 0.4141, 0.2504, 0.5903], ["O", 0.623, 0.5659, 0.7612], ["O", 0.8561, 0.1193, 0.6094], ["O", 0.1508, 0.2864, 0.4984], ["O", 0.2399, 0.2958, 0.8665], ["B", 0.5409, 0.9047, 0.7159], ["O", 0.826, 0.7727, 0.455], ["Hf", 0.8258, 0.2975, 0.7837], ["O", 0.9298, 0.3379, 0.5188], ["O", 0.0971, 0.9895, 0.6071], ["Hf", 0.0259, 0.9019, 0.499]]}, "structure_after_r2scan": {"lattice_angstrom": [[10.9, 0.0, 0.0], [0.0, 10.9, 0.0], [0.0, 0.0, 33.13]], "sites_fractional": [["Ga", 0.0075, 0.0293, 0.4022], ["Ga", 0.2372, 0.228, 0.4062], ["Ga", 0.9763, 0.4527, 0.4023], ["Ga", 0.2454, 0.8004, 0.4222], ["Ga", 0.4819, 0.9823, 0.4107], ["Ga", 0.7681, 0.2581, 0.4141], ["Ga", 0.496, 0.5123, 0.4142], ["Ga", 0.7284, 0.7205, 0.4141], ["P", 0.1345, 0.3739, 0.3663], ["P", 0.3733, 0.1152, 0.3678], ["P", 0.1204, 0.8787, 0.3704], ["P", 0.3584, 0.6339, 0.3765], ["P", 0.6193, 0.3723, 0.3763], ["P", 0.8615, 0.1305, 0.3655], ["P", 0.6259, 0.8668, 0.3726], ["P", 0.8708, 0.615, 0.3728], ["Ga", 0.9985, 0.2497, 0.3272], ["Ga", 0.2479, 0.9963, 0.3274], ["Ga", 0.9974, 0.7461, 0.3301], ["Ga", 0.2554, 0.5089, 0.3291], ["Ga", 0.499, 0.2479, 0.3303], ["Ga", 0.7424, 0.9929, 0.3286], ["Ga", 0.4944, 0.7461, 0.3317], ["Ga", 0.7429, 0.4934, 0.3299], ["P", 0.125, 0.125, 0.2879], ["P", 0.375, 0.375, 0.2879], ["P", 0.125, 0.625, 0.2879], ["P", 0.375, 0.875, 0.2879], ["P", 0.625, 0.125, 0.2879], ["P", 0.875, 0.375, 0.2879], ["P", 0.625, 0.625, 0.2879], ["P", 0.875, 0.875, 0.2879], ["Ga", 0.0, 0.0, 0.2468], ["Ga", 0.25, 0.25, 0.2468], ["Ga", 0.0, 0.5, 0.2468], ["Ga", 0.25, 0.75, 0.2468], ["Ga", 0.5, 0.0, 0.2468], ["Ga", 0.75, 0.25, 0.2468], ["Ga", 0.5, 0.5, 0.2468], ["Ga", 0.75, 0.75, 0.2468], ["P", 0.125, 0.375, 0.2056], ["P", 0.375, 0.125, 0.2056], ["P", 0.125, 0.875, 0.2056], ["P", 0.375, 0.625, 0.2056], ["P", 0.625, 0.375, 0.2056], ["P", 0.875, 0.125, 0.2056], ["P", 0.625, 0.875, 0.2056], ["P", 0.875, 0.625, 0.2056], ["Ga", 0.0, 0.25, 0.1645], ["Ga", 0.25, 0.0, 0.1645], ["Ga", 0.0, 0.75, 0.1645], ["Ga", 0.25, 0.5, 0.1645], ["Ga", 0.5, 0.25, 0.1645], ["Ga", 0.75, 0.0, 0.1645], ["Ga", 0.5, 0.75, 0.1645], ["Ga", 0.75, 0.5, 0.1645], ["P", 0.125, 0.125, 0.1234], ["P", 0.375, 0.375, 0.1234], ["P", 0.125, 0.625, 0.1234], ["P", 0.375, 0.875, 0.1234], ["P", 0.625, 0.125, 0.1234], ["P", 0.875, 0.375, 0.1234], ["P", 0.625, 0.625, 0.1234], ["P", 0.875, 0.875, 0.1234], ["Ga", 0.9995, 0.0003, 0.0826], ["Ga", 0.2478, 0.2554, 0.0832], ["Ga", 0.0033, 0.4997, 0.0792], ["Ga", 0.256, 0.7437, 0.0841], ["Ga", 0.5056, 0.9953, 0.0831], ["Ga", 0.7479, 0.2505, 0.0814], ["Ga", 0.5031, 0.5018, 0.0793], ["Ga", 0.7507, 0.7488, 0.0803], ["P", 0.1373, 0.3763, 0.0376], ["P", 0.3814, 0.13, 0.0474], ["P", 0.1306, 0.8681, 0.0467], ["P", 0.3781, 0.6363, 0.0375], ["P", 0.6241, 0.3712, 0.0374], ["P", 0.8826, 0.1318, 0.0411], ["P", 0.6237, 0.8744, 0.0371], ["P", 0.8798, 0.6324, 0.038], ["Ga", 0.0137, 0.2465, 0.9957], ["Ga", 0.2493, 0.0077, 0.0123], ["Ga", 0.033, 0.7456, 0.9991], ["Ga", 0.2587, 0.5121, 0.9935], ["Ga", 0.5014, 0.226, 0.9984], ["Ga", 0.7457, 0.0178, 0.003], ["Ga", 0.4645, 0.7912, 0.9945], ["Ga", 0.7724, 0.484, 0.9994], ["B", 0.925, 0.0582, 0.8423], ["O", 0.7622, 0.2389, 0.5569], ["O", 0.3264, 0.2839, 0.4471], ["O", 0.1066, 0.145, 0.6851], ["O", 0.289, 0.0874, 0.5477], ["O", 0.744, 0.3288, 0.8483], ["O", 0.1497, 0.2241, 0.7661], ["O", 0.3136, 0.1339, 0.6265], ["B", 0.6708, 0.6877, 0.7489], ["O", 0.3897, 0.2025, 0.9545], ["O", 0.2789, 0.362, 0.5621], ["Hf", 0.6836, 0.9863, 0.7889], ["O", 0.7676, 0.7699, 0.6489], ["B", 0.3079, 0.3405, 0.6821], ["O", 0.5461, 0.6937, 0.8763], ["O", 0.4921, 0.7234, 0.9425], ["O", 0.7787, 0.1049, 0.7577], ["B", 0.8216, 0.3471, 0.6582], ["B", 0.603, 0.4583, 0.5617], ["B", 0.6945, 0.6966, 0.6714], ["Hf", 0.5596, 0.4618, 0.6607], ["O", 0.0049, 0.8555, 0.9591], ["O", 0.9422, 0.0071, 0.4528], ["O", 0.6205, 0.0934, 0.5138], ["B", 0.4882, 0.7726, 0.9027], ["Hf", 0.2629, 0.9735, 0.5987], ["O", 0.6926, 0.8812, 0.8442], ["O", 0.1986, 0.396, 0.6904], ["O", 0.8146, 0.899, 0.5131], ["O", 0.6723, 0.5337, 0.9586], ["O", 0.52, 0.4696, 0.7177], ["Hf", 0.0183, 0.1535, 0.6311], ["Hf", 0.7766, 0.0344, 0.5539], ["B", 0.2142, 0.017, 0.5249], ["Hf", 0.0645, 0.2974, 0.7201], ["Hf", 0.0444, 0.0162, 0.9372], ["O", 0.922, 0.3385, 0.7545], ["O", 0.7152, 0.442, 0.5406], ["O", 0.882, 0.9549, 0.8232], ["Hf", 0.0881, 0.3975, 0.5492], ["O", 0.1216, 0.6139, 0.9764], ["O", 0.6052, 0.6267, 0.4375], ["O", 0.3324, 0.6399, 0.6482], ["B", 0.5384, 0.1644, 0.538], ["Hf", 0.1975, 0.6951, 0.5188], ["O", 0.7216, 0.678, 0.7113], ["B", 0.28, 0.6444, 0.6142], ["Hf", 0.5446, 0.5397, 0.9202], ["B", 0.8019, 0.2419, 0.5967], ["O", 0.7011, 0.7778, 0.7763], ["O", 0.0014, 0.5508, 0.5647], ["O", 0.3655, 0.7242, 0.5037], ["O", 0.3349, 0.5266, 0.8809], ["B", 0.7533, 0.8113, 0.491], ["O", 0.5095, 0.7964, 0.714], ["B", 0.288, 0.1907, 0.8499], ["Hf", 0.3273, 0.3669, 0.4973], ["O", 0.5761, 0.0843, 0.4423], ["B", 0.2286, 0.5721, 0.8836], ["O", 0.9446, 0.4145, 0.8903], ["O", 0.9648, 0.0537, 0.8811], ["O", 0.0632, 0.2812, 0.5941], ["O", 0.4264, 0.8722, 0.8928], ["O", 0.3701, 0.9296, 0.9773], ["O", 0.6414, 0.3699, 0.7681], ["O", 0.7706, 0.899, 0.5922], ["B", 0.682, 0.0974, 0.9389], ["Hf", 0.5885, 0.2089, 0.8732], ["O", 0.1237, 0.0938, 0.9876], ["O", 0.3471, 0.2413, 0.703], ["O", 0.4149, 0.8648, 0.6048], ["O", 0.3752, 0.8878, 0.4378], ["O", 0.8547, 0.7487, 0.8537], ["Hf", 0.4115, 0.8143, 0.6604], ["O", 0.5371, 0.1373, 0.5777], ["B", 0.5922, 0.4703, 0.7515], ["O", 0.3917, 0.4723, 0.9571], ["O", 0.9101, 0.1752, 0.8284], ["O", 0.1393, 0.0461, 0.4934], ["Hf", 0.5198, 0.6445, 0.4958], ["O", 0.7985, 0.5237, 0.8183], ["B", 0.954, 0.6659, 0.5633], ["O", 0.5109, 0.3648, 0.8967], ["O", 0.7225, 0.3947, 0.6769], ["O", 0.9245, 0.2924, 0.6728], ["Hf", 0.9966, 0.1918, 0.4798], ["Hf", 0.8961, 0.2458, 0.8894], ["B", 0.2244, 0.1305, 0.7775], ["O", 0.6364, 0.1311, 0.8221], ["O", 0.9761, 0.1985, 0.9421], ["O", 0.594, 0.64, 0.6529], ["O", 0.7326, 0.203, 0.9139], ["O", 0.2544, 0.0402, 0.7506], ["O", 0.4574, 0.9867, 0.6902], ["O", 0.5355, 0.9727, 0.7574], ["Hf", 0.3313, 0.3341, 0.9155], ["Hf", 0.695, 0.6759, 0.8337], ["O", 0.4411, 0.4893, 0.468], ["Hf", 0.0312, 0.4924, 0.9356], ["O", 0.4707, 0.2626, 0.5249], ["O", 0.2267, 0.6584, 0.5812], ["O", 0.2738, 0.1243, 0.8159], ["O", 0.1207, 0.6069, 0.8906], ["B", 0.8003, 0.7904, 0.6092], ["O", 0.5753, 0.0667, 0.9135], ["O", 0.641, 0.7772, 0.5029], ["O", 0.8105, 0.3487, 0.6157], ["O", 0.2545, 0.906, 0.6612], ["O", 0.193, 0.8969, 0.5403], ["O", 0.2072, 0.0178, 0.9127], ["O", 0.1712, 0.3893, 0.9434], ["O", 0.388, 0.3734, 0.6487], ["O", 0.9087, 0.3394, 0.4354], ["O", 0.1335, 0.7828, 0.4668], ["O", 0.9171, 0.4162, 0.9774], ["B", 0.7982, 0.35, 0.5371], ["O", 0.6363, 0.1391, 0.9796], ["O", 0.7498, 0.1922, 0.4661], ["O", 0.3958, 0.1612, 0.8736], ["O", 0.6837, 0.5246, 0.8755], ["O", 0.5628, 0.3967, 0.5963], ["O", 0.093, 0.1617, 0.4254], ["O", 0.005, 0.746, 0.5353], ["O", 0.7726, 0.0069, 0.9481], ["B", 0.8171, 0.8621, 0.8447], ["O", 0.864, 0.6983, 0.5901], ["Hf", 0.383, 0.0225, 0.9225], ["O", 0.5304, 0.5464, 0.5461], ["O", 0.2011, 0.5164, 0.5078], ["B", 0.7496, 0.4564, 0.8483], ["B", 0.6469, 0.122, 0.4718], ["Hf", 0.2865, 0.0738, 0.6935], ["O", 0.9379, 0.0777, 0.5291], ["Hf", 0.3993, 0.2658, 0.5935], ["O", 0.6132, 0.5894, 0.769], ["O", 0.8362, 0.129, 0.6104], ["O", 0.1335, 0.293, 0.4999], ["O", 0.2221, 0.2814, 0.8669], ["B", 0.5043, 0.9186, 0.7228], ["O", 0.818, 0.7705, 0.4583], ["Hf", 0.7874, 0.2665, 0.784], ["O", 0.9116, 0.3477, 0.5205], ["O", 0.0847, 0.0046, 0.6092], ["Hf", 0.0058, 0.9061, 0.498]]}, "definitions": "The barrier for holes is the channel's valence edge less the insulator's, and that for electrons is the insulator's conduction edge less the channel's. By our own rule, the glass's valence edge passes over one filled level for every 20 anions, which in oxides usually puts it 0.2 to 0.7 eV under the highest, and with nitrogen can put it further. Its conduction edge passes over up to as many empty levels that are spread over fewer than ten atoms.", "run_times": ["r²SCAN and HSE06 on the channel's crystal in our DFT code (8 atoms): 15 s on 16 vCPUs (AMD EPYC).", "melt, quench and vibrations of the glass with PET-MAD, 6 runs (110 atoms): 899 to 1,088 s each on 4 vCPUs (Intel Xeon).", "r²SCAN relaxation of the glass in our DFT code, 6 runs (110 atoms): 247 to 1,365 s each on 16 vCPUs (AMD EPYC, Intel Xeon).", "levels of the glass in our DFT code, once with HSE06 and twice with dielectric-dependent PBE0, 6 runs (110 atoms): 320 to 625 s each on 16 vCPUs (AMD EPYC, Intel Xeon).", "melt and quench of the insulator on the channel with PET-MAD, 10 runs (232 atoms): 1,276 to 3,307 s each on 16 vCPUs (AMD EPYC).", "r²SCAN relaxation of the stack in our DFT code, 10 runs (232 atoms): 201 to 681 s each on 16 vCPUs (AMD EPYC, Intel Xeon)."]}